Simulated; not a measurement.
{"formula": "Ni3Sn2", "space_group": "Pnma", "property": "surface energy and work function", "of": {"face": "(0 0 1)", "termination": "Sn, with 3 Ni at 0.24 Å beneath it as cut"}, "method": {"name": "r²SCAN on a slab", "program": "dft", "known_error": "In our r²SCAN tests, work functions were 0.2 eV too low on average and up to 0.7 (37 faces of 16 crystals), and five elements' mean surface energies within 21% of measurement; compounds' are untested."}, "notes": ["The slab has no spin, so any moment that Ni would take up at the face is left out.", "The surface stress is rough: in our test on one face of a metal, it went from 0.8 to 1.9 N/m with the mesh and the thickness.", "The cut breaks 27.3 Ni–Sn (2.55 to 2.68 Å), 10.9 Ni–Ni (2.63 Å) and 5.5 Sn–Sn (3.14 Å) bonds per nm², for the two new faces together.", "The slab is bare and stoichiometric. A learned potential (PET-OMat) chose its cut and starting positions, from which r²SCAN relaxed it. A reconstruction may have been missed, and no other thickness was tried.", "The values leave out spin–orbit coupling."], "caution": "The crystal's structure or ground state is in some doubt; see the notes after the results.", "structure": {"cell": {"a": 7.094, "b": 5.159, "c": 8.115}, "sites": [["Ni", "4c", 0.0921, 0.25, 0.1277], ["Ni", "8d", 0.2356, 0.5042, 0.876], ["Sn", "4c", 0.4039, 0.25, 0.6407], ["Sn", "4c", 0.4393, 0.25, 0.0963]], "relaxed_in": "r²SCAN", "starting_structure": "a calculated one from the Materials Project", "slab": {"atoms": 40, "thickness_A": 16.2, "surface_cell": {"a": 5.16, "b": 7.09, "gamma": 90.0}}}, "values": {"surface_energy_J_per_m2": 1.32, "work_function_eV": 4.71, "tensile_surface_stress_averaged_over_directions_N_per_m": 1.7, "outer_atoms_move_out_from_slab_middle_A": {"Sn": 0.04}}, "ground_state": {"method": "r²SCAN", "program": "dft", "energy_above_hull_meV_per_atom": 0, "magnetic_order": "none"}, "notes_on_the_results": {"notes": ["Another cut of this face gives 1.29 J/m².", "The remaining notes are on the crystal's structure and ground state.", "Learned potentials relaxed some other structures of this formula and put them higher, and DFT didn't calculate them, so one may still be lower."]}, "run_times": {"this_property": ["The learned potential PET-OMat, first guess at the structure, which DFT may not use (20 atoms): 7 s on 4 vCPUs (Intel Xeon).", "The learned potential PET-OMat, screening and relaxations of candidate slabs, 3 runs (at most 112 atoms): from 91 s (1 face) to 3.5 min (14 faces) on 16 vCPUs, summing to 6.8 min.", "r²SCAN relaxation in a fixed cell, 5 runs (40 atoms, cell with vacuum): from 36 s (35 k-points, 5 steps) to 79 s (42 k-points, 4 steps) on 16 vCPUs (AMD EPYC), summing to 4.3 min.", "r²SCAN single point, 8 runs: from 37 s (20 atoms, 704 k-points) to 2.0 min (40 atoms, 88 k-points, cell with vacuum) on 16 vCPUs (AMD EPYC), summing to 9.0 min.", "Together these used 5.4 vCPU-hours.", "These runs were for 5 cuts of its faces together."]}}